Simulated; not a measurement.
{"formula": "Ba2GeAsP", "space_group": "P2_1/m", "property": "electric field gradients and quadrupole couplings", "method": {"name": "r²SCAN+rVV10", "program": "dft", "known_error": "In our tests on 74 crystals, 83 quadrupole couplings of various elements lay typically 10% from the measured ones, and within 25% four times in five, though small ones can be far off."}, "notes": ["The gradients are for atoms at rest. Vzz is the tensor's principal value of largest size. A coupling is the size of eQVzz/h, for the isotope's tabulated quadrupole moment Q (Stone, IAEA, INDC(NDS)-0833, 2021). A site's number counts its element's sites in the structure's order."], "caution": "Some of these results are doubtful; see the notes after them.", "structure": {"cell": {"a": 7.758, "b": 4.476, "c": 8.81, "beta": 90.69}, "sites": [["Ba", "2e", 0.2428, 0.25, 0.4891], ["Ba", "2e", 0.2419, 0.25, 0.0045], ["Ge", "2e", 0.5844, 0.25, 0.2678], ["As", "2e", 0.8949, 0.25, 0.2486], ["P", "2e", 0.5461, 0.25, 0.7624]], "relaxed_in": "r²SCAN+rVV10", "starting_structure": "a calculated one from the Alexandria database"}, "values": {"sites": {"Ba1": {"Vzz_1e21_V_per_m2": -2.16, "asymmetry": 0.89, "isotope": "137Ba", "quadrupole_coupling_size_MHz": 12.3, "highest_NQR_line_MHz": 6.92}, "Ba2": {"Vzz_1e21_V_per_m2": -1.83, "asymmetry": 0.9, "isotope": "137Ba", "quadrupole_coupling_size_MHz": 10.4, "highest_NQR_line_MHz": 5.89}, "Ge": {"Vzz_1e21_V_per_m2": 8.25, "asymmetry": 0.8, "isotope": "73Ge", "quadrupole_coupling_size_MHz": 39.1, "highest_NQR_line_MHz": 6.17}, "As": {"Vzz_1e21_V_per_m2": 20.9, "asymmetry": 0.48, "Vzz_axis": "along a (towards a neighbouring Ge)", "isotope": "75As", "quadrupole_coupling_size_MHz": 157, "highest_NQR_line_MHz": 81.5}, "P": {"Vzz_1e21_V_per_m2": 10.2, "asymmetry": 0.13}}}, "ground_state": {"method": "r²SCAN+rVV10", "program": "dft", "energy_above_hull_meV_per_atom": 95, "magnetic_order": "none"}, "notes_on_the_results": {"notes": ["By Löwdin's projections, As's p orbital along the axis of Vzz holds 1.04 electrons, and the two across it 1.40 each on average. These counts move charge from anions to cations, so they compare only between sites with like neighbours, and to about 0.03 electron. In our tests such counts followed large changes of a gradient, but not always those of about 10%.", "At Ba1, Ba2, Ge and P, a coarser mesh of k-points may change the gradient by up to a quarter, or by 0.04 × 10²¹ V/m² where it is small.", "Where the asymmetry is near 1, Vzz's sign and axis say little."]}, "run_times": {"this_property": ["r²SCAN+rVV10 single point with electric field gradients, 2 runs (10 atoms): 38 s (560 k-points) and 42 s (1,260 k-points) on 16 vCPUs (AMD EPYC).", "r²SCAN+rVV10 single point (10 atoms, 288 k-points): 20 s on 16 vCPUs (AMD EPYC).", "Together these used 27 vCPU-minutes."]}}